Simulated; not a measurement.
{"formula": "CePt4In", "space_group": "F-43m", "property": "plasma frequency and Fermi velocity", "method": {"name": "r²SCAN", "program": "The DFT code and BoltzTraP2 26.3.1", "known_error": "In our tests on 28 metals, its plasma frequencies missed the measured ones by 13% in the median and were mostly too high, most of all in the magnets Fe and FeSn, at 1.7 and 2.6 times the measured."}, "notes": ["BoltzTraP2 interpolated the bands from 72 irreducible k-points. The sums over the Fermi surface are at 300 K, without spin–orbit coupling. The plasma frequency is Drude's, unscreened. All electrons are taken to have one mean free path λ, which isn't calculated. Correlations that make electrons heavier are left out.", "Where Ce's 4f states lie at the Fermi level, their correlation can make the real velocity and plasma frequency far lower.", "The remaining notes are on the crystal's structure and ground state.", "r²SCAN leaves the 4f electron of trivalent Ce at the Fermi level, which can make an insulator a metal. A partly filled 4f shell has several states in r²SCAN, and a calculation can end in one that is up to 0.1 eV per atom above the lowest."], "caution": "The crystal's structure or ground state is in some doubt; see the notes after the results.", "structure": {"cell": {"a": 7.621}, "sites": [["Ce", "4a", 0, 0, 0], ["Pt", "16e", 0.6244, 0.6244, 0.6244], ["In", "4c", 0.25, 0.25, 0.25]], "relaxed_in": "r²SCAN", "starting_structure": "a calculated one from the Materials Project"}, "values": {"plasma_frequency_eV": 2.73, "rms_fermi_velocity_1e5_m_per_s": 2.37, "resistivity_times_mean_free_path_1e-16_ohm_m2": 19.2}, "ground_state": {"method": "r²SCAN", "program": "dft", "energy_above_hull_meV_per_atom": 7, "magnetic_order": "none", "kind_of_order_is_decided_in_this_method": false}, "notes_on_the_results": {"notes": ["On their own k-mesh, these sums have 0.94 states per eV and atom at the Fermi level.", "The remaining notes are on the crystal's structure and ground state.", "A rougher run with a net moment of 1 μB held in the primitive cell lay 13.4 meV per atom lower, so a state with moments probably lies lower."]}, "run_times": {"this_property": ["r²SCAN single point with band energies, 3 runs (6 atoms, 432 k-points): from 23 s (bands at 35 k-points) to 71 s (bands at 320 k-points) on 4 vCPUs (AMD EPYC), summing to 2.0 min.", "BoltzTraP2, band interpolation and Boltzmann transport, 2 runs (6 atoms, 9 bands): 6 s (35 irreducible k-points) and 7 s (72 irreducible k-points) on 4 vCPUs (AMD EPYC).", "Together these used 9.0 vCPU-minutes."]}}